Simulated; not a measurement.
{"formula": "Tl5PaTe5", "space_group": "C2/m", "property": "relaxed structure and formation energy", "method": {"name": "r²SCAN+rVV10", "program": "dft", "known_error": "On compounds of Pa to Cm in our tests, with or without rVV10, it missed over 50 measured formation enthalpies by 0.07 to 0.08 eV per atom and 147 volumes by 2.2% on average. Its competing phases and elements may have used any of our builds. Put on one zero, their energies agreed within 0.13 meV per atom in nine of ten, but about one magnetic run in fifty ended in another state."}, "notes": ["A learned potential took the relaxation's first steps, and DFT finished it. No distortion of lower symmetry was looked for, except any that an order of spins or orbitals brings, so the crystal may be unstable against one.", "The values with spin–orbit coupling rest on a further run, with no atom moved. All the others leave it out. With Pa to Cm we haven't tested the coupling's effect on the formation energy against measurement, and it can differ much between functionals and between programs.", "The hull is built from a list of measured and predicted phases of these elements, in the same method. Most of those were relaxed by a learned potential and then loosely by DFT, which in a few left the potential's cell as it was.", "In our tests the cohesive energies of Th to Cm missed by up to 1 eV per atom.", "Without spin–orbit coupling, which lowers free atoms of Tl, Pb, Bi and Po, the cohesive energy is too high.", "A label such as Tl1 counts that element's sites, in the structure's order.", "Our list of phases has no other structure of this formula, so none was compared.", "Few compounds of Pa have been made, so a missing competing phase is likelier than usual.", "Protactinium has no stable isotope, so this crystal is radioactive.", "Without spin–orbit coupling, a narrow gap in r²SCAN+rVV10 of a compound of Sb, Te, Hg or Tl can be too wide as well as too narrow.", "With spin–orbit coupling a gap in r²SCAN+rVV10 is usually too narrow, so it needn't be nearer the real one than the gap without."], "values": {"formation_energy_eV_per_atom": -0.482, "energy_above_hull_meV_per_atom": 66, "cohesive_energy_eV_per_atom": 3.31, "band_gap_eV": 0.83, "gap_is_direct": false, "least_direct_gap_eV": 0.89, "density_g_per_cm3": 7.53, "volume_Å3_per_atom": 37.91, "magnetic_order": "none", "formation_energy_with_spin_orbit_eV_per_atom": -0.439, "band_gap_with_spin_orbit_eV": 0.67, "least_direct_gap_with_spin_orbit_eV": 0.73, "dimensions_of_bonding": 3, "is_polar": false, "nearest_neighbours_Å": {"Pa–Te": 2.94, "Tl–Te": 3.26}, "neighbours": {"Tl1": "4 Te (2 at 3.31 and 2 at 3.52 Å) [TlTe₄ square, angles 76 to 104°]", "Tl2": "5 Te at 3.26 to 3.42 Å [TlTe₅ square pyramid]", "Tl3": "5 Te at 3.27 to 3.50 Å", "Pa": "6 Te (2 at 2.94, 2 at 2.97 and 2 at 3.22 Å) [PaTe₆ octahedron]", "Te1": "2 Pa at 3.22 Å and 4 Tl (2 at 3.26 and 2 at 3.45 Å)", "Te2 and Te3": "1 Pa at 2.94 to 2.97 Å and 5 Tl at 3.27 to 3.52 Å"}, "lowest_mixture_of_other_formulas": [{"formula": "Tl5Te3", "space_group": "I4/mcm", "share_of_atoms": 0.364, "formation_energy_eV_per_atom": -0.338, "structure_is_from": "the Materials Project"}, {"formula": "TlPa2Te5", "space_group": "I4/mcm", "share_of_atoms": 0.364, "formation_energy_eV_per_atom": -0.913, "structure_is_from": "Alexandria"}, {"formula": "Tl2Te", "space_group": "C2/c", "share_of_atoms": 0.273, "formation_energy_eV_per_atom": -0.342, "structure_is_from": "the Materials Project"}], "energy_above_that_mixture_meV_per_atom": 66}, "structure": {"cell": {"a": 14.706, "b": 6.447, "c": 9.525, "beta": 112.54}, "sites": [["Tl", "2a", 0, 0, 0], ["Tl", "4i", 0.3041, 0, 0.1872], ["Tl", "4i", 0.3521, 0, 0.7068], ["Pa", "2c", 0, 0, 0.5], ["Te", "2d", 0, 0.5, 0.5], ["Te", "4i", 0.1487, 0, 0.8121], ["Te", "4i", 0.1613, 0, 0.3846]], "relaxed_in": "r²SCAN+rVV10", "before_relaxation": {"source": "a calculated one from the Alexandria database", "space_group": "C2/m", "cell": {"a": 15.256, "b": 6.566, "c": 9.544, "beta": 111.24}, "sites": [["Tl", "2a", 0, 0, 0], ["Tl", "4i", 0.3066, 0, 0.1907], ["Tl", "4i", 0.3342, 0, 0.6777], ["Pa", "2c", 0, 0, 0.5], ["Te", "2d", 0, 0.5, 0.5], ["Te", "4i", 0.1457, 0, 0.8067], ["Te", "4i", 0.1501, 0, 0.3685]]}}, "notes_on_the_results": {"notes": ["Through its 4 Te, Tl1 shares edges with 2 Tl and 2 Pa, and corners with 12 Tl (Tl–Te–Tl 77 to 166°). Through its 5 Te, Tl2 shares edges with 6 Tl and 2 Pa, and corners with 7 Tl (Tl–Te–Tl 90 to 180°) and 2 Pa. Through its 5 Te, Tl3 shares edges with 5 Tl and 3 Pa, and corners with 9 Tl (Tl–Te–Tl 77 to 180°). Through its 6 Te, Pa shares edges with 12 Tl, and corners with 4 Tl and 2 Pa (Pa–Te–Pa 180°).", "The formation energy is relative to hcp Tl, tetragonal Pa and trigonal Te.", "No moments survive from a start with parallel spins.", "The band gap is indirect, from the zone-boundary point k = (0.5, 0.5, −0.5) to a point near k = (0.25, 0.32, 0.09). The least direct gap lies at the zone-boundary point k = (0.5, 0.5, −0.5). Here k is in the reciprocal axes of the conventional cell.", "Spin–orbit coupling changes the gap by at most a third, and on average narrows the direct gaps by under a third of the least one, so the bands are taken not to be inverted by it."]}, "run_times": {"relaxation_and_ground_state": ["The learned potential PET-MAD, first guess at the structure, which DFT may not use (11 atoms): 11 s on 4 vCPUs (Intel Xeon).", "r²SCAN+rVV10 single point, 2 runs (11 atoms): 19 s (36 k-points) and 38 s (30 k-points, spin-polarised) on 4 vCPUs (Intel Xeon).", "r²SCAN+rVV10 single point (11 atoms, 120 k-points): 11 s on 16 vCPUs (Intel Xeon).", "r²SCAN+rVV10 relaxation, 3 runs (11 atoms): from 12 s (100 k-points, 2 steps) to 22 s (30 k-points, 8 steps) on 16 vCPUs (Intel Xeon), summing to 48 s.", "r²SCAN+rVV10 single point with band energies, 3 runs (11 atoms, 60 k-points): from 10 s (bands at 22 k-points) to 16 s (bands at 87 k-points) on 16 vCPUs (Intel Xeon), summing to 37 s.", "r²SCAN+rVV10+SOC single point with band energies, 2 runs (11 atoms, 36 k-points): 23 s (with a search for the band edges over many further k-points) and 24 s (bands at 10 k-points) on 16 vCPUs (Intel Xeon).", "Together these used 43 vCPU-minutes."]}}